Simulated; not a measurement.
{"formula": "Cs2NaBiCl6", "space_group": "R-3", "property": "electric field gradients and quadrupole couplings", "method": {"name": "r²SCAN+rVV10", "program": "dft", "known_error": "In our tests on 74 crystals, 83 quadrupole couplings of various elements lay typically 10% from the measured ones, and within 25% four times in five, though small ones can be far off."}, "notes": ["The gradients are for atoms at rest. Vzz is the tensor's principal value of largest size. A coupling is the size of eQVzz/h, for the isotope's tabulated quadrupole moment Q (Stone, IAEA, INDC(NDS)-0833, 2021, and for Bi arXiv:2503.19488). The gradients are calculated with harder PAW data than usual, which can change the gradients at elements other than Bi by about a tenth.", "Spin–orbit coupling is left out, which can move the gradients at and beside Bi. In our tests it moved some heavy elements' by next to nothing, and Bi's in Bi₂Se₃ by over half.", "The remaining notes are on the crystal's structure and ground state.", "Without spin–orbit coupling, the gap in r²SCAN+rVV10 of a compound of Pb, Bi or Po can be far wider than the real one, as it is in PbTe and Bi₂Te₃.", "With spin–orbit coupling a gap in r²SCAN+rVV10 is usually too narrow, so it needn't be nearer the real one than the gap without."], "values": {"sites": {"Cs": {"Vzz_1e21_V_per_m2": 0.38, "asymmetry": 0.0, "isotope": "133Cs", "quadrupole_coupling_size_MHz": 0.032, "highest_NQR_line_MHz": 0.007}, "Na": {"Vzz_1e21_V_per_m2": 0.03, "asymmetry": 0.0, "isotope": "23Na", "quadrupole_coupling_size_MHz": 0.076, "highest_NQR_line_MHz": 0.038}, "Bi": {"Vzz_1e21_V_per_m2": 0.26, "asymmetry": 0.0, "Vzz_axis": "along c", "isotope": "209Bi", "quadrupole_coupling_size_MHz": 2.62, "highest_NQR_line_MHz": 0.437}, "Cl": {"Vzz_1e21_V_per_m2": 8.74, "asymmetry": 0.01, "isotope": "35Cl", "quadrupole_coupling_size_MHz": 17.3, "highest_NQR_line_MHz": 8.64}}}, "structure": {"cell": {"a": 7.629, "c": 18.562}, "sites": [["Cs", "6c", 0, 0, 0.2497], ["Na", "3a", 0, 0, 0], ["Bi", "3b", 0, 0, 0.5], ["Cl", "18f", 0.0008, 0.4783, 0.2501]], "relaxed_in": "r²SCAN+rVV10", "starting_structure": "a calculated one from the Open Quantum Materials Database"}, "ground_state": {"method": "r²SCAN+rVV10", "program": "dft", "energy_above_hull_meV_per_atom": 0, "magnetic_order": "none"}, "notes_on_the_results": {"notes": ["By Löwdin's projections, Bi's p orbital along the axis of Vzz holds 0.60 electrons, and the two across it 0.60 each on average. These counts move charge from anions to cations, so they compare only between sites with like neighbours, and to about 0.03 electron. In our tests an imbalance of under 0.2 electron followed the gradient poorly."]}, "run_times": {"this_property": ["r²SCAN+rVV10 single point with electric field gradients (10 atoms, 5×5×5 k-mesh, 800 eV cutoff): 61 s on 4 vCPUs (Intel Xeon).", "r²SCAN+rVV10 single point (10 atoms, 5×5×5 k-mesh): 23 s on 4 vCPUs (Intel Xeon).", "Together these used 5.6 vCPU-minutes."]}}